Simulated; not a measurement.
{"formula": "ZrMnP", "space_group": "Pnma", "property": "Bader charges", "method": {"name": "r²SCAN, with Bader's analysis of the density", "program": "our DFT code", "known_error": "In our tests on over 100 crystals, our DFT code's and VASP's mean charges of an element differed by 0.01 e in the median, and by about 0.3 e at most, in perchlorates, where our DFT code's match a calculation with all the electrons."}, "notes": ["A Bader charge is not an oxidation state: in a salt it's usually smaller, and in an alloy it also counts how the atoms share the space.", "Our own script averages the atoms' charges, and gives any maximum of the density on a bond between two like atoms of a non-metal or metalloid to those atoms.", "Electrons between the atoms, as in an electride, count as an atom's unless the density has a maximum there.", "The remaining notes are on the crystal's structure and ground state.", "r²SCAN can give a metal moments that are too large, or that the real one lacks, and can choose the wrong order."], "caution": "The crystal's structure or ground state is in some doubt; see the notes after the results.", "values": {"mean_charges_e": {"Zr": 1.48, "Mn": 0.21, "P": -1.69}, "mean_basin_volumes_Å3": {"Zr": 13.5, "Mn": 12.3, "P": 18.6}}, "structure": {"cell": {"a": 6.451, "b": 3.631, "c": 7.586}, "sites": [["Zr", "4c", 0.033, 0.25, 0.1761], ["Mn", "4c", 0.1347, 0.25, 0.5598], ["P", "4c", 0.2652, 0.25, 0.8721]], "relaxed_in": "r²SCAN", "starting_structure": "a calculated one from the Materials Project"}, "ground_state": {"method": "r²SCAN", "program": "our DFT code", "energy_above_hull_meV_per_atom": 0, "magnetic_order": "ferromagnetic", "kind_of_order_is_decided_in_this_method": false}, "notes_on_the_results": {"notes": ["The remaining notes are on the crystal's structure and ground state.", "Learned potentials relaxed some other structures of this formula and put them higher, and DFT didn't calculate them, so one may still be lower.", "The magnetic order is undecided, since the lowest states are too close to rank with confidence."]}, "run_times": {"this_property": ["Our DFT code, r²SCAN single point with Bader charges (12 atoms, 500 k-points, spin-polarised): 25 s on 16 vCPUs (AMD EPYC)."]}}